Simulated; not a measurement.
{"formula": "TmPtSb", "space_group": "F-43m", "property": "infrared spectrum", "method": {"name": "r²SCAN, from the harmonic vibrations at Γ and the Born charges", "program": "our DFT code", "known_error": "In our tests of r²SCAN on 200 measured infrared and Raman lines of 41 crystals, half of the frequencies were within 1.6% and nine in ten within 7%, soft ones worst, but no intensity was compared with a measurement; none of those tests used our PAW files with 4f in the core."}, "notes": ["By symmetry, the optical modes are 2T2, seen in both Raman and infrared spectra.", "Only a few kinds of bond are examined in naming a mode's motion, so it may also stretch others.", "The lines are at their harmonic, transverse frequencies. Stability away from Γ wasn't calculated. Intensities are areas, averaged over directions and for a mole of the formula as it's written. A relative one has the largest as 100. Only the main shares of the kinetic energy are given.", "The remaining notes are on the crystal's structure and ground state.", "Tm is calculated as trivalent, with its 4f electrons held in the core, so their moment and levels are left out. Its PAW file is pslibrary's, regenerated with an added f projector that was set by agreement with VASP.", "Tm's empty 4f level may really lie below the conduction band, and narrow the gap.", "The ground state's band edges weren't searched for again with spin–orbit coupling, so its gap with that may be too wide. The ground state's two gaps alone don't show whether spin–orbit coupling has inverted the bands.", "With spin–orbit coupling a gap in r²SCAN is usually too narrow, unless the bands are inverted, so it needn't be nearer the real one than the gap without.", "The ground state's values with spin–orbit coupling are our DFT code's without it, plus the changes that VASP finds in r²SCAN, since our DFT code can't add it with our PAW files that hold 4f electrons in the core."], "caution": "Some of these results are doubtful; see the notes after them.", "values": {"infrared_active_lines": 2, "strongest_line_cm-1": null}, "structure": {"cell": {"a": 6.511}, "sites": [["Tm", "4a", 0, 0, 0], ["Pt", "4c", 0.25, 0.25, 0.25], ["Sb", "4b", 0.5, 0.5, 0.5]], "relaxed_in": "r²SCAN", "starting_structure": "a calculated one from the Materials Project"}, "ground_state": {"method": "r²SCAN", "program": "our DFT code", "energy_above_hull_meV_per_atom": 0, "magnetic_order_without_4f_moments": "none"}, "notes_on_the_results": {"notes": ["In r²SCAN the least direct gap is only 0.29 eV, under our limit of 0.3 eV, below which the response to a field may not be converged. So the spectrum's numbers are only as calculated, and none but the number of lines counts as a value.", "The Born charges, as means over directions and each element's atoms, are 1.79 for Tm, −1.96 for Pt and 0.18 for Sb. A flat surface's strongest phonon polariton, at which the permittivity is −1, lies at 135 cm⁻¹.", "Spin–orbit coupling more than halves the gap in r²SCAN, so these values, which leave it out, may be far off.", "The remaining notes are on the crystal's structure and ground state.", "Without spin–orbit coupling, a narrow gap in r²SCAN of a compound of Sb, Te, Hg or Tl can be too wide as well as too narrow."]}, "run_times": {"this_property": ["Our DFT code, r²SCAN DFPT Γ-point phonons, permittivity and Born charges with their ground state (3 atoms, 8×8×8 k-mesh, 10×10×10 non-uniform k-mesh for the field's response in a reduced basis): 2.1 min on 4 vCPUs (AMD EPYC)."]}}